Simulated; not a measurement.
{"formula": "Ag2HgSiS4", "space_group": "Pmn2_1", "property": "surface energy and band edges", "of": {"face": "(1 1 0)", "termination": "Hg, with S at 0.12 Å beneath it as cut"}, "method": {"name": "r²SCAN on a slab, with HSE06 for the band edges that are marked so", "program": "dft", "known_error": "In our tests on ten faces, ionisation energies were on average 0.4 eV off in HSE06 and 0.8 in r²SCAN, and up to 1.1 and 1.7 too low (MgO), and seven faces' affinities 0.3 and 0.4 eV off on average, and up to 0.9 and 1.2; the surface energy is untested."}, "notes": ["The cut breaks 5.8 Ag–S (2.55 to 2.56 Å) and 2.9 Hg–S (2.61 Å) bonds per nm², for the two new faces together.", "The slab is bare and stoichiometric. A learned potential (PET-OMat) chose its cut and starting positions, from which r²SCAN relaxed it, with its middle held. A reconstruction may have been missed.", "The values leave out spin–orbit coupling.", "The remaining notes are on the crystal's structure and ground state.", "r²SCAN puts Cu's and Ag's filled d levels too high, so such a compound's gap is typically 0.6 to 1.1 eV too narrow, and can close."], "caution": "Some of these results are doubtful; see the notes after them.", "values": {"surface_energy_J_per_m2": 0.21, "ionisation_energy_eV": 5.53, "electron_affinity_eV": 4.59, "ionisation_energy_hse06_eV": 5.99, "electron_affinity_hse06_eV": 4.33, "gap_at_face_eV": 0.94, "tensile_surface_stress_averaged_over_directions_N_per_m": 0.0, "outer_atoms_move_out_from_slab_middle_A": {"Hg": -0.61}}, "structure": {"cell": {"a": 7.665, "b": 7.04, "c": 6.636}, "sites": [["Ag", "4b", 0.2412, 0.1707, 0], ["Hg", "2a", 0, 0.3673, 0.4858], ["Si", "2a", 0, 0.6756, 0.9825], ["S", "2a", 0, 0.3913, 0.8726], ["S", "2a", 0, 0.6852, 0.3037], ["S", "4b", 0.2252, 0.827, 0.8778]], "relaxed_in": "r²SCAN", "starting_structure": "a guess, made by putting other elements into another crystal's structure, and relaxing or resizing it with learned potentials", "slab": {"atoms": 48, "thickness_A": 15.6, "surface_cell": {"a": 6.64, "b": 10.41, "gamma": 90.0}}}, "ground_state": {"method": "r²SCAN", "program": "dft", "energy_above_hull_meV_per_atom": 0, "magnetic_order": "none"}, "notes_on_the_results": {"notes": ["The surface stress isn't converged with thickness: a thinner slab gives -0.3 N/m."]}, "run_times": {"this_property": ["The learned potential PET-OMat, first guess at the structure, which DFT may not use (16 atoms): 9 s on 4 vCPUs (AMD EPYC).", "The learned potential PET-OMat, screening and relaxations of candidate slabs, 3 runs (at most 128 atoms): from 55 s (1 face) to 11 min (14 faces) on 16 vCPUs, summing to 13 min.", "r²SCAN relaxation in a fixed cell, 6 runs (cell with vacuum): from 25 s (32 atoms, 12 k-points, 5 steps) to 1.8 min (96 atoms, 8 k-points, 6 steps) on 16 vCPUs (AMD EPYC), summing to 5.9 min.", "r²SCAN single point, 7 runs (cell with vacuum): from 17 s (32 atoms, 15 k-points) to 79 s (96 atoms, 10 k-points) on 16 vCPUs (AMD EPYC), summing to 4.2 min.", "r²SCAN single point, 5 runs: from 23 s (16 atoms, 100 k-points) to 31 s (16 atoms, 110 k-points) on 4 vCPUs (AMD EPYC), summing to 2.2 min.", "r²SCAN single point with band energies, 3 runs (cell with vacuum): from 64 s (48 atoms, 15 k-points, bands at 14 k-points) to 3.1 min (96 atoms, 10 k-points, bands at 14 k-points) on 16 vCPUs (AMD EPYC), summing to 5.4 min.", "r²SCAN single point with band energies (16 atoms, 54 k-points, bands at 1 k-point): 20 s on 4 vCPUs (AMD EPYC).", "HSE06 single point, 4 runs: from 31 s (16 atoms, 54 k-points) to 2.9 min (64 atoms, 3 k-points, cell with vacuum) on 16 vCPUs (AMD EPYC), summing to 6.2 min.", "Together these used 9.5 vCPU-hours.", "These runs were for 3 cuts of its faces together."]}}